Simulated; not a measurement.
{"formula": "Na3AlO3", "space_group": "P2_1/c", "property": "relaxed structure and formation energy", "method": {"name": "r²SCAN", "program": "dft", "known_error": "On oxides and halides in our tests, it missed measured formation enthalpies by 0.07 eV per atom and volumes by 1% on average. Its competing phases and elements may have used any of our builds. Put on one zero, their energies agreed within 0.13 meV per atom in nine of ten, but about one magnetic run in fifty ended in another state."}, "notes": ["A learned potential took the relaxation's first steps, and DFT finished it. No distortion of lower symmetry was looked for, except any that an order of spins or orbitals brings, so the crystal may be unstable against one.", "The hull is built from a list of measured and predicted phases of these elements, in the same method. Most of those were relaxed by a learned potential and then loosely by DFT, which in a few left the potential's cell as it was.", "A label such as Na1 counts that element's sites, in the structure's order.", "The formation energy is relative to bcc Na, fcc Al and O₂ molecules.", "The gap in r²SCAN is typically 20 to 30% too narrow, by our tests."], "structure": {"cell": {"a": 6.322, "b": 6.004, "c": 9.596, "beta": 93.41}, "sites": [["Na", "4e", 0.0783, 0.122, 0.1569], ["Na", "4e", 0.365, 0.1698, 0.9168], ["Na", "4e", 0.3696, 0.7086, 0.8116], ["Al", "4e", 0.1627, 0.5885, 0.0653], ["O", "4e", 0.1156, 0.0521, 0.3989], ["O", "4e", 0.2544, 0.6436, 0.5355], ["O", "4e", 0.3132, 0.0548, 0.6913]], "relaxed_in": "r²SCAN", "before_relaxation": {"source": "a calculated one from the Alexandria database", "space_group": "P2_1/c", "cell": {"a": 6.387, "b": 6.099, "c": 9.782, "beta": 93.6}, "sites": [["Na", "4e", 0.0807, 0.1209, 0.1582], ["Na", "4e", 0.3624, 0.1663, 0.9159], ["Na", "4e", 0.3717, 0.7067, 0.8134], ["Al", "4e", 0.1621, 0.5886, 0.0659], ["O", "4e", 0.1174, 0.0533, 0.4011], ["O", "4e", 0.2548, 0.645, 0.5364], ["O", "4e", 0.3104, 0.0524, 0.693]]}}, "values": {"formation_energy_eV_per_atom": -2.213, "energy_above_hull_meV_per_atom": 25, "cohesive_energy_eV_per_atom": 4.4, "band_gap_eV": 3.51, "gap_is_direct": false, "least_direct_gap_eV": 3.57, "density_g_per_cm3": 2.63, "volume_Å3_per_atom": 12.98, "magnetic_order": "none", "dimensions_of_bonding": 3, "is_polar": false, "nearest_neighbours_Å": {"Al–O": 1.72, "Na–O": 2.21}, "neighbours": {"Na1": "5 O at 2.30 to 2.89 Å [2 more O at 3.13 to 3.18 Å]", "Na2": "4 O at 2.28 to 2.43 Å [NaO₄, with angles of 95 to 137°; 1 more O at 3.14 Å]", "Na3": "5 O at 2.21 to 2.73 Å [distorted NaO₅ square pyramid]", "Al": "4 O at 1.72 to 1.83 Å [AlO₄ tetrahedron, angles 90 to 118°]", "O1": "2 Al at 1.81 and 1.83 Å (90° apart) and 4 Na (3 at 2.30 to 2.43 and 1 at 2.89 Å)", "O2": "1 Al at 1.74 Å and 6 Na at 2.30 to 2.73 Å", "O3": "1 Al at 1.72 Å and 4 Na at 2.21 to 2.45 Å"}, "shortest_distances_of_other_pairs_Å": {"Al–Al": 2.57, "Na–Na": 2.85, "Na–Al": 2.9}, "lowest_mixture_of_other_formulas": [{"formula": "Na7Al3O8", "space_group": "P-1", "share_of_atoms": 0.514, "formation_energy_eV_per_atom": -2.373, "structure_is_from": "the Materials Project"}, {"formula": "Na8Al2O7", "space_group": "P2_1/c", "share_of_atoms": 0.486, "formation_energy_eV_per_atom": -2.096, "structure_is_by_analogy": true}], "energy_above_that_mixture_meV_per_atom": 25}, "notes_on_the_results": {"notes": ["Through its 5 O, Na1 shares edges with 4 Na and 2 Al, and corners with 11 Na (Na–O–Na 82 to 161°) and 3 Al. Through its 4 O, Na2 shares edges with 4 Na, and corners with 8 Na (Na–O–Na 79 to 161°) and 5 Al. Through its 5 O, Na3 shares edges with 4 Na and 2 Al, and corners with 11 Na (Na–O–Na 79 to 150°) and 2 Al. Through its 4 O, Al shares edges with 4 Na and 1 Al, and corners with 10 Na.", "Another structure of this formula, one built by analogy with a form of K₃AlO₃, in space group C2/m, lies 7 meV per atom above the crystal.", "No moments survive from a start with parallel spins.", "The band gap is indirect, from the zone-boundary point k = (0.5, 0, 0) to Γ. The least direct gap lies at Γ. Here k is in the reciprocal axes of the conventional cell."]}, "run_times": {"relaxation_and_ground_state": ["The learned potential PET-MAD, first guess at the structure, which DFT may not use (28 atoms): 15 s on 4 vCPUs (AMD EPYC).", "r²SCAN single point (28 atoms, 24 k-points, spin-polarised): 27 s on 4 vCPUs (Intel Xeon).", "r²SCAN single point (28 atoms, 120 k-points): 6 s on 16 vCPUs (AMD EPYC).", "r²SCAN relaxation (28 atoms, 24 k-points, 5 steps): 7 s on 16 vCPUs (AMD EPYC).", "r²SCAN single point with band energies, 2 runs (28 atoms, 24 k-points): 9 s (bands at 20 k-points) and 20 s (bands at 84 k-points) on 16 vCPUs (Intel Xeon).", "r²SCAN single point with band energies (28 atoms, 24 k-points, bands at 10 k-points): 34 s on 4 vCPUs (Intel Xeon).", "Together these used 16 vCPU-minutes."]}}